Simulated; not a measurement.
{"formula": "Ca2NF", "space_group": "R-3m", "property": "refractive index and optical absorption", "method": {"name": "r²SCAN by independent particles, moved to HSE06's gap, without excitons, local fields, phonons or spin–orbit coupling", "program": "dft", "known_error": "In our tests on 54 crystals with direct gaps over 1.2 eV, it missed the refractive index measured below the gap by 3% on average, while Abbe numbers were about a quarter too high, and absorption near the edge was often only half the measured."}, "notes": ["The onsets share the error of HSE06's gap. In our tests on 150 semiconductors to which it gave 1 to 4 eV, HSE06 missed the measured gap by 0.3 eV on average, and was up to about 1 eV too narrow in ionic ones.", "The remaining notes are on the crystal's structure and ground state.", "The gap in r²SCAN is typically 20 to 30% too narrow, by our tests."], "structure": {"cell": {"a": 3.519, "c": 17.109}, "sites": [["Ca", "6c", 0, 0, 0.2603], ["N", "3a", 0, 0, 0], ["F", "3b", 0, 0, 0.5]], "relaxed_in": "r²SCAN", "starting_structure": "a calculated one from the Materials Project"}, "values": {"refractive_index_at_long_wavelengths": 2.01, "electronic_permittivity": 4.03, "refractive_index_at_589_nm": 2.1, "refractive_index_at_589_nm_by_polarisation": {"across c": 2.11, "along c": 2.1}, "birefringence_at_long_wavelengths": 0.002, "birefringence_at_589_nm": 0.008, "abbe_number": 13, "onset_of_direct_absorption_at_1_per_μm_eV": 3.12, "onset_above_band_gap_eV": 0.03, "onset_of_direct_absorption_at_10_per_μm_eV": 3.61, "direct_absorption_at_589_nm_per_μm": 0, "efficiency_of_an_ideal_solar_cell_0.5_μm_thick_by_direct_absorption_percent": 3.2}, "ground_state": {"method": "r²SCAN", "program": "dft", "energy_above_hull_meV_per_atom": 0, "magnetic_order": "none"}, "notes_on_the_results": {"notes": ["Every transition is moved up by 0.62 eV, which makes the least direct gap 3.10 eV, as in HSE06. That is also its band gap.", "The transition across r²SCAN's least direct gap, at Γ, is allowed: its Kane energy 2|p|²/m is 1.79 eV, as a mean over polarisations (2.7 across c and 0.00 along c). That is summed over the 2 transitions within about 0.03 eV of the lowest.", "Some polarisation reaches 1 per μm at 3.11 eV, and at 3.65 eV all of them do, a spread of 0.54 eV. By axis, it is first reached at 3.11 eV across c and 3.65 eV along c.", "Up to 10 eV, the mean ε₂, smoothed by 0.1 eV, has peaks of 3.0 at 4.2 eV, 4.3 at 5.9 eV, 3.3 at 7.3 eV and 5.0 at 9.0 eV.", "Sunlight (AM1.5G) offers 1.4 mA/cm² above the band gap of 3.10 eV, of which a film 500 nm thick on a mirror, with no reflection at its front, absorbs 1.2. With only the radiative loss of a perfect absorber with that gap, a film's efficiency would be 3.2%."]}, "run_times": {"this_property": ["HSE06 single point with band energies (4 atoms, 196 k-points, bands at 3 k-points): 5 s on 16 vCPUs (AMD EPYC).", "r²SCAN single point with independent-particle optics (4 atoms, 256 k-points, 40 bands, k·p interpolation between the k-points): 17 s on 4 vCPUs (AMD EPYC).", "r²SCAN single point with independent-particle optics (4 atoms, 256 k-points, 1 k-point for the optics, 17 empty bands): 4 s on 4 vCPUs (AMD EPYC).", "Together these used 2.7 vCPU-minutes."]}}